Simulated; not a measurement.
{"formula": "AlCrSbO6", "space_group": "P4_2nm", "property": "magnetic ordering temperature, exchange couplings and magnons", "method": {"name": "r²SCAN+U (U = 1 eV on Cr) fit to collinear orders' energies, with a classical Monte Carlo", "program": "The DFT code and UppASD 6.0.2", "known_error": "On oxides and fluorides with a U it was mostly too low, and came within a quarter of the measured ordering temperature for 7 of 9 in our first test but only 1 of 11 in a second, where it gave 0.1 to 2 times the measured one, and it was far too high for a ferromagnetic iodide."}, "notes": ["The couplings are from the energies of collinear orders, with the relaxed crystal held. 14 runs were made, in cells of up to 36 atoms. The k-meshes have 50 to 100 points.", "The magnons are from linear spin-wave theory without anisotropy.", "The Curie–Weiss temperature is much rougher than an ordering temperature, and can have the wrong sign where couplings compete.", "A coupling's neighbours are the number of such pairs that an atom of its first site has, on average.", "With the same couplings, quantum spins S would have mean-field and Curie–Weiss temperatures (S + 1)/S times as large as these classical ones.", "With a U the couplings and magnons may still be too strong. Classical spins order too low, which can hide that in the temperature.", "The values leave out spin–orbit coupling.", "The remaining notes are on the crystal's structure and ground state.", "r²SCAN+U can choose the wrong magnetic order, or give one to a crystal that really has none."], "structure": {"cell": {"a": 4.482, "c": 8.913}, "sites": [["Al", "2a", 0, 0, 0], ["Cr", "2a", 0, 0, 0.3313], ["Sb", "2a", 0, 0, 0.6642], ["O", "4c", 0.1893, 0.1893, 0.1632], ["O", "4c", 0.1998, 0.1998, 0.8365], ["O", "4c", 0.2001, 0.2001, 0.494]], "relaxed_in": "r²SCAN+U (U = 1 eV on Cr)", "starting_structure": "a calculated one from the Alexandria database"}, "values": {"neel_temperature_K": 17, "mean_field_temperature_K": 24, "curie_weiss_temperature_K": 4.9, "model_keeps_the_order": true, "magnon_bandwidth_meV": 8.8, "fastest_magnon_speed_km_per_s": 1.6, "mean_spins_with_what_they_induce_μB": {"Cr": 2.0}, "chief_couplings": [{"pair": "Cr–Cr", "distance_Å": 4.48, "neighbours": 4, "spins": "opposed", "J_meV": -1.05}, {"pair": "Cr–Cr", "distance_Å": 5.47, "neighbours": 4, "spins": "parallel", "J_meV": 1.03}, {"pair": "Cr–Cr", "distance_Å": 5.47, "neighbours": 4, "spins": "opposed", "J_meV": 0.44}, {"pair": "Cr–Cr", "distance_Å": 6.34, "neighbours": 2, "spins": "parallel", "J_meV": -0.22}]}, "ground_state": {"method": "r²SCAN+U", "program": "dft", "energy_above_hull_meV_per_atom": 21, "magnetic_order": "antiferromagnetic"}, "notes_on_the_results": {"notes": ["They are fitted to E = −Σ J e·e over pairs of unit vectors, so a positive J favours parallel spins. There are 5 couplings, out to 8.9 Å, which take in those of longer bonds. Of the couplings, 1 is too small to tell from none, and taken as none. The fit has no separate term for 3 bonds within that reach. The fit misses the energies by 0.04 meV per spin, where those energies span 8.3 meV per spin.", "All of one atom's couplings add up to: Cr +6.09 meV. In such a sum each counts as positive where it favours this order. In the model, parallel spins lie 2.4 meV per spin above this order, with the structure held.", "In the model this order is stable against every small turn, so no spiral, canting or other order lies lower.", "The remaining notes are on the crystal's structure and ground state.", "In our tests on oxides of tetravalent or pentavalent Cr, so narrow a gap in r²SCAN with a U was typically a quarter of HSE06's. So it may be several times too narrow, though the only one that we could set against measurement was too wide."]}, "run_times": {"this_property": ["r²SCAN+U single point, 12 runs (36 atoms, spin-polarised): from 16 s (75 k-points) to 33 s (60 k-points) on 16 vCPUs (AMD EPYC), summing to 5.0 min.", "r²SCAN+U single point, 2 runs (18 atoms, 100 k-points, spin-polarised): 18 to 31 s each on 4 vCPUs (AMD EPYC).", "UppASD, classical Heisenberg Monte Carlo temperature scan with the model's ground state and spin waves (4 spins and 28 couplings per cell, supercells of some thousands of spins): 19 s on 16 vCPUs (AMD EPYC).", "Together these used 88 vCPU-minutes."]}}